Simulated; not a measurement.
{"title": "On bare bixbyite In₂O₃(111), Hhfac hands one hfac to one In atom, while the rest of it bonds to an O atom", "sort": "barrier of a ligand's transfer to an oxide", "process": "A model of a step in thermal atomic layer etching. Materials and reagents are varied systematically, so this pair needn't be a known or workable etch.", "equation": "O* + Hhfac → O–H* + hfac*", "notation": "A star marks what is bound to the surface. Each gas is the one written molecule, though some would condense or form dimers, as those of Al and Ga do strongly. hfac is hexafluoroacetylacetonate.", "surface": "bare bixbyite In₂O₃(111). The reacting atom is one of the top In atoms, chosen for its low coordination. It starts with 5 O as neighbours. Only paths that hand the ligand to that atom were searched.", "series": [{"series": "On oxides, Hhfac hands one hfac to a metal atom, while the rest of it bonds to an O atom", "what_changes": "the surface", "here": "bare bixbyite In₂O₃(111)"}, {"series": "On the (111) face of a bixbyite oxide, Hhfac hands one hfac to a metal atom, while the rest of it bonds to an O atom", "what_changes": "the compound", "here": "In₂O₃"}, {"series": "On bare bixbyite In₂O₃(111), HL hands one L to one In atom, while the rest of it bonds to an O atom", "what_changes": "the ligand L", "here": "hfac"}], "method": {"slab": "The slab was cut from the bulk crystal, with 3 trilayers, of which the lowest is held. Its back is bare and relaxed. For this record DFT relaxed all but the 40 held atoms of the slab's 120 (In₄₈O₇₂), in a periodic cell of 14.32 by 14.32 Å at 120° (1.78 nm²) that is 27.5 Å high.", "dft": "Plane-wave PAW DFT, with a cutoff of 570 eV (around which the plane waves fade out), the Γ point alone, Gaussian smearing of 0.02 eV and a dipole correction. Each gas is one molecule in a box, at the same cutoff. Structures were converged on r²SCAN+rVV10's own forces, to 0.03 eV/Å unless a doubt says otherwise, by our optimiser, in which a learned potential only chooses the next point. Each energy is then a single point with a search for lower electronic states, magnetic ones included. The values in HSE06-D3(BJ), rev-vdW-DF2, RPBE and ωB97M-V are such single points on r²SCAN+rVV10's structures, and not those methods' own minima or saddles. RPBE has no dispersion term, so can put a state that dispersion binds, as it does a large adsorbed molecule, far too high.", "search": "Paths were searched with the potential PET-MAD (PET-MAD-S 1.6, learned from r²SCAN without spin), with D3(BJ) added. From 16 choices of reacting atoms it relaxed 286 poses with the bonds half made, tried to climb from 34 of them to saddles, and drove the bonds from 20 other starts, and found 20 paths, repeats included. The choices were of these sorts: H goes to a bridging O of the same In atom; H goes to a bridging O that isn't bonded to that In atom. One of the lowest paths was then tried in DFT. A lower path, or another reaction altogether, may exist. Any barrier between the gas and the path's start wasn't searched for in DFT."}, "known_errors": ["This sort of step hasn't been checked against measurements on surfaces.", "A search with twice the effort and another seed led DFT to a highest saddle or a product over 0.1 eV lower in 8 of 28 repeated cases (by up to 1.19 eV), and to another sort of outcome in 3. On bare oxides alone, it found a lower one in 4 of 7. A finer k-mesh changed 14 cases' energies by 0.003 eV on average (0.4% of their mean size), and by at most 0.01.", "Molecules and crystals passed our check of the changes between like cases, against measured or tabulated enthalpies, which include the vibrations that these energies lack. r²SCAN+rVV10's mean errors, with their shares of the enthalpies' mean size, were 0.17 eV (5%) for 19 sublimations of halides, 0.10 eV (9%) for 13 gaseous dimers and adducts, 0.31 eV (33%) for 9 gas reactions that each exchange two to four F for Cl (half of it from InF₃ alone) and 0.33 eV (35%) for 4 reactions that form gaseous acetylacetonates. In the first two groups its values mostly lie above the enthalpies. On r²SCAN+rVV10's structures the four shares were 4, 8, 50 and 52% in HSE06-D3(BJ); 11, 10, 39 and 46% in rev-vdW-DF2; 43, 42, 41 and 53% in RPBE; 4, 5, 35 and 24% in ωB97M-V.", "Energies are electronic ones, extrapolated to no smearing, with no zero-point, thermal or entropy terms and no spin–orbit coupling. They hold for this slab and coverage, and the slab's size wasn't varied for this case."], "reacting_bonds": {"site_and_mechanism": "H goes to a bridging O of the same In atom", "bonds_to_form": ["O134–In107", "H121–O116"], "bonds_to_break": ["H121–O134"], "bonds_free_to_break_or_stay": ["O116–In107"]}, "outcome": "No barrier was found along this path. DFT followed it downhill to the reacted state. It starts 0.35 eV below the reactants apart, with the gas's nearest atom 2.6 Å from one of the surface's. The gas can also stay whole, as the adsorbed complex, and the barrier from that is unknown.", "values": [{"quantity": "barrier from the path's start to its end", "definition": "No saddle was found, in r²SCAN+rVV10. The other methods didn't test that.", "eV": {"r²SCAN+rVV10": 0.0}}, {"quantity": "adsorption energy", "definition": "The energy of the adsorbed complex less that of the reactants apart. It's negative where the gas binds, before it reacts. Only places near the reacting sites were searched.", "eV": {"r²SCAN+rVV10": -1.21, "HSE06-D3(BJ)": -0.93, "rev-vdW-DF2": -0.76, "RPBE": 0.68, "ωB97M-V": -1.15}, "agreement": "The slab's 4 methods with dispersion agree on the sign, and span 0.45 eV, or 37% of r²SCAN+rVV10's value. RPBE, without dispersion, has the opposite sign to r²SCAN+rVV10."}, {"quantity": "reaction energy", "definition": "The energy of the path's end less that of the reactants apart. It's negative where the step releases energy. The product is the minimum in which this path ends, and may not be the lowest.", "eV": {"r²SCAN+rVV10": -2.23, "HSE06-D3(BJ)": -2.1, "rev-vdW-DF2": -1.7, "RPBE": -0.63, "ωB97M-V": -2.32}, "agreement": "The slab's 4 methods with dispersion agree on the sign, and span 0.62 eV, or 28% of r²SCAN+rVV10's value. RPBE, without dispersion, has the same sign as r²SCAN+rVV10."}, {"quantity": "reaction energy to the lowest product found", "definition": "The same equation's energy, to a product that DFT relaxed from a given start, which one of this case's own DFT runs had met and passed over. No path to that product is given. This case's series take this value. Its route or site: H goes to a bridging O that isn't bonded to that In atom. In it In107 is bonded to O116, O78, O109, O110 and O89; O119 is bonded to H121, In105, In100 and In98; H121 is bonded to O119; O122 is bonded to C123 and In94; O134 is bonded to C129, In105 and In94. In that product the ligand is mainly on another metal atom than the reacting one.", "eV": {"r²SCAN+rVV10": -3.06, "HSE06-D3(BJ)": -2.84, "rev-vdW-DF2": -2.4, "RPBE": -1.01, "ωB97M-V": -3.14}, "agreement": "The slab's 4 methods with dispersion agree on the sign, and span 0.74 eV, or 24% of r²SCAN+rVV10's value. RPBE, without dispersion, has the same sign as r²SCAN+rVV10."}, {"quantity": "reaction energy once the surface has settled", "definition": "The same equation's energy, with the surface after in the lowest form that a separate search found for the ligand on that atom. It was relaxed by DFT, at a cutoff of 570 eV throughout, and no path to it was calculated. This record's doubts don't cover that form. The surface's own O may have changed sites or bonds in it. In the search for that form, DFT met a form 0.36 eV lower in which a ligand was no longer bonded to the reacting atom. r²SCAN+rVV10 chose that product, and in RPBE the path's own is lower.", "eV": {"r²SCAN+rVV10": -2.7, "rev-vdW-DF2": -1.92, "RPBE": -0.27, "HSE06-D3(BJ)": -2.41, "ωB97M-V": -2.8}, "agreement": "The slab's 4 methods with dispersion agree on the sign, and span 0.88 eV, or 33% of r²SCAN+rVV10's value. RPBE, without dispersion, has the same sign as r²SCAN+rVV10."}], "states": {"about": "All of these are r²SCAN+rVV10's, unless a key names another method. An atom's number is its place in the cell, and a bonded neighbour is any atom within about 1.3 times the sum of the covalent radii, which at a saddle can be a mere contact. Energies count from the surface before the step, with any arriving gas far away. Stiff vibrations are the harmonic ones above 1300 cm⁻¹, of the atoms around the reacting bonds alone. A slab's gap and edges are those of the whole thin slab at its k-points, surface states and underside included, so they aren't the material's own. Where a molecule has no bound empty level, its LUMO is a state of its box. The dipole is the whole cell's, and is positive where its positive end is on top.", "in_order": [{"state": "the surface before the step", "is": "a minimum", "lengths_Å": {"O116–In107": 2.1}, "bonded_neighbours_Å": {"In107": "O116 2.10, O78 2.13, O109 2.13, O110 2.15, O89 2.30", "O116": "In107 2.10, In105 2.15, In93 2.15"}, "bader_charges_e": {"In107": 1.91, "O116": -1.25}, "gap_eV": {"r²SCAN+rVV10": 1.42, "HSE06-D3(BJ)": 2.39}, "band_edges_from_the_vacuum_eV": {"r²SCAN+rVV10": {"highest_filled": -6.51, "lowest_empty": -5.09}, "HSE06-D3(BJ)": {"highest_filled": -7.19, "lowest_empty": -4.8}}, "dipole_e_Å": 0.0}, {"state": "the arriving gas", "is": "a molecule of C₅H₂O₂F₆", "lengths_Å": {"H121–O134": 1.01}, "stiff_vibrations_per_cm": [1419, 1541, 2887], "bonded_neighbours_Å": {"H121": "O134 1.01", "O134": "H121 1.01, C129 1.31"}, "bader_charges_e": {"H121": 0.65, "O134": -1.16}, "homo_lumo_gap_eV": {"r²SCAN+rVV10": 3.76, "HSE06-D3(BJ)": 4.67}}, {"state": "the adsorbed complex", "is": "a minimum off the path, the lowest that was found with the gas whole, which may lie at another site", "energy_eV": -1.21, "lengths_Å": {"H121–O134": 1.01, "O122–In102": 2.43, "O134–In107": 2.62}, "stiff_vibrations_per_cm": [1387, 1433, 3024], "bonded_neighbours_Å": {"In102": "O114 2.08, O89 2.16, O110 2.18, O75 2.18, O91 2.29, O122 2.43", "In107": "O78 2.12, O109 2.12, O116 2.13, O110 2.15, O89 2.30", "H121": "O134 1.01", "O122": "C123 1.25, In102 2.43", "O134": "H121 1.01, C129 1.31"}, "bader_charges_e": {"In102": 1.96, "In107": 1.93, "H121": 0.66, "O122": -1.2, "O134": -1.19, "sum over the atoms from the gas": -0.09}, "gap_eV": {"r²SCAN+rVV10": 1.45, "HSE06-D3(BJ)": 2.44}, "dipole_e_Å": 0.24, "other_bonds_since_the_reactants": "In102–O122 formed"}, {"state": "the path's start", "is": "no minimum, but the point from which DFT's free relaxation began, as the potential's search placed it", "energy_eV": -0.35, "lengths_Å": {"O134–In107": 3.81, "H121–O116": 2.65, "H121–O134": 0.99, "O116–In107": 2.11}}, {"state": "the path's end", "is": "a minimum", "energy_eV": -2.23, "lengths_Å": {"O134–In107": 2.36, "H121–O116": 0.97, "H121–O134": 2.22, "O116–In107": 2.27}, "stiff_vibrations_per_cm": [1605, 3757], "bonded_neighbours_Å": {"In107": "O110 2.11, O109 2.12, O78 2.16, O89 2.24, O116 2.27, O134 2.36", "O116": "H121 0.97, In93 2.24, In107 2.27, In105 2.33", "H121": "O116 0.97", "O134": "C129 1.24, In107 2.36"}, "bader_charges_e": {"In107": 1.98, "O116": -1.25, "H121": 0.6, "O134": -1.23, "sum over the atoms from the gas": -0.26}, "gap_eV": {"r²SCAN+rVV10": 1.45, "HSE06-D3(BJ)": 2.44}, "dipole_e_Å": -0.01, "other_bonds_since_the_reactants": "In102–O122 formed"}]}, "structures": {"about": "Positions in Å of the reacting groups and the atoms that hold them, with the vacuum along +z. The minima and saddles are r²SCAN+rVV10's. The slab is periodic in its plane, so two bonded atoms may be printed a cell apart.", "the path's start": "O78 5.51 3.11 11.00; O89 3.24 4.22 12.36; In93 3.33 -0.15 12.87; In102 3.70 6.25 12.86; In105 1.80 2.74 13.02; In107 5.17 3.21 13.10; O109 6.98 2.15 13.49; O110 5.53 5.29 13.49; O116 3.66 1.85 13.66; H121 4.20 2.22 16.22; O122 3.29 3.68 16.68; C123 3.70 3.84 17.83; C124 3.12 4.98 18.70; F125 4.07 5.89 18.95; F126 2.10 5.58 18.11; F127 2.70 4.49 19.88; C128 4.71 3.04 18.45; C129 5.25 2.00 17.76; C130 6.33 1.11 18.36; F131 6.74 1.56 19.55; F132 5.87 -0.13 18.52; F133 7.39 1.06 17.54; O134 4.92 1.63 16.55; H135 5.05 3.26 19.46", "the path's end": "O78 5.55 3.09 11.02; O89 3.30 4.06 12.28; In93 3.29 -0.25 12.76; In102 3.58 6.19 12.90; In105 1.76 2.84 13.03; In107 5.23 3.32 13.14; O109 6.96 2.14 13.50; O110 5.51 5.39 13.41; O116 3.70 1.74 13.71; H121 3.84 1.64 14.66; O122 2.30 5.10 14.54; C123 2.39 5.52 15.73; C124 1.27 6.50 16.12; F125 1.57 7.74 15.67; F126 0.11 6.15 15.53; F127 1.05 6.59 17.43; C128 3.39 5.25 16.65; C129 4.45 4.36 16.37; C130 5.62 4.28 17.38; F131 5.46 5.08 18.44; F132 5.75 3.03 17.83; F133 6.76 4.63 16.76; O134 4.57 3.60 15.39; H135 3.37 5.75 17.61"}, "run_times": ["search for a molecule's low forms with the learned potential OrbMol-v2 (15 atoms): 82 s on 8 vCPUs (AMD EPYC).", "search for the step's paths with the learned potential PET-MAD and D3(BJ) (135 atoms): 3,120 s on 16 vCPUs (Intel Xeon).", "r²SCAN+rVV10 relaxation, with the learned potential PET-MAD choosing the steps, 10 runs (120 to 135 atoms): 43 to 506 s each on 16 vCPUs (AMD EPYC, AMD EPYC 9755).", "r²SCAN+rVV10 single point, with a search for lower electronic states, 12 runs (120 to 135 atoms): 70 to 211 s each on 16 vCPUs (AMD EPYC, AMD EPYC 9755, Intel Xeon 6975P-C).", "r²SCAN+rVV10 relaxation of a molecule in the DFT code, with the learned potential PET-MAD choosing the steps (15 atoms): 44 s on 8 vCPUs (AMD EPYC).", "r²SCAN+rVV10 single point of a molecule in the DFT code, with a search for lower electronic states (15 atoms): 38 s on 8 vCPUs (AMD EPYC).", "r²SCAN+rVV10 search for saddles and their ends in the DFT code, with the learned potential PET-MAD choosing the steps (135 atoms): 419 s on 16 vCPUs (AMD EPYC).", "rev-vdW-DF2 single point of a molecule in the DFT code, with a search for lower electronic states (15 atoms): 22 s on 8 vCPUs (AMD EPYC).", "RPBE single point of a molecule in the DFT code, with a search for lower electronic states (15 atoms): 12 s on 8 vCPUs (AMD EPYC).", "HSE06-D3(BJ) single point of a molecule in the DFT code, with a search for lower electronic states, 2 runs (15 atoms): 17 to 19 s each on one H200.", "ωB97M-V single point of a molecule in the DFT code, with a search for lower electronic states, 2 runs (15 atoms): 18 to 22 s each on one H200.", "rev-vdW-DF2 single point, with a search for lower electronic states, 3 runs (120 to 135 atoms): 56 to 162 s each on 16 vCPUs (AMD EPYC, AMD EPYC 9755, Intel Xeon 6975P-C).", "RPBE single point, with a search for lower electronic states, 3 runs (120 to 135 atoms): 35 to 113 s each on 16 vCPUs (AMD EPYC, AMD EPYC 9755, Intel Xeon 6975P-C).", "HSE06-D3(BJ) single point, with a search for lower electronic states, 3 runs (120 to 135 atoms): 15 to 28 s each on one H100.", "ωB97M-V single point, with a search for lower electronic states (120 atoms): 31 s on one H200.", "rev-vdW-DF2 single points on 2 structures in the DFT code, with a search for lower electronic states (135 atoms): 200 s on 16 vCPUs (AMD EPYC).", "RPBE single points on 2 structures in the DFT code, with a search for lower electronic states (135 atoms): 151 s on 16 vCPUs (AMD EPYC).", "HSE06-D3(BJ) single points on 2 structures in the DFT code, with a search for lower electronic states (135 atoms): 39 s on one H100.", "ωB97M-V single points on 2 structures in the DFT code, with a search for lower electronic states (135 atoms): 102 s on one H100.", "r²SCAN+rVV10 force constants by finite differences in the DFT code, 3 runs (120 to 135 atoms): 572 to 1,028 s each on 16 vCPUs (AMD EPYC).", "r²SCAN+rVV10 force constants by finite differences in the DFT code (15 atoms): 98 s on 8 vCPUs (AMD EPYC).", "ωB97M-V single point, with a search for lower electronic states, 2 runs (135 atoms): 43 to 51 s each on one H100.", "search for low forms with the learned potential PET-MAD and D3(BJ), 3 runs (122 to 135 atoms): 1,758 to 4,828 s each on 16 vCPUs (AMD EPYC).", "search for low forms with the learned potential PET-MAD and D3(BJ), 2 runs (120 to 122 atoms): 1,525 to 2,192 s each on 32 vCPUs (AMD EPYC).", "r²SCAN+rVV10 relaxation of a molecule in the DFT code, with the learned potential OrbMol-v2 choosing the steps (15 atoms): 27 s on 16 vCPUs (AMD EPYC).", "r²SCAN+rVV10 single point of a molecule in the DFT code, with a search for lower electronic states (15 atoms): 29 s on 16 vCPUs (AMD EPYC).", "rev-vdW-DF2 single point of a molecule in the DFT code, with a search for lower electronic states (15 atoms): 20 s on 16 vCPUs (AMD EPYC).", "RPBE single point of a molecule in the DFT code, with a search for lower electronic states (15 atoms): 13 s on 16 vCPUs (AMD EPYC)."]}